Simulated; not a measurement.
{"molecule": "ReF3", "what": "The cross section and rate for the ionisation of rhenium trifluoride by electrons, with its polarisability, in the gas", "formula": "F3Re", "about": "Each species is calculated as one molecule in vacuum, in its lowest form found. Molecules are chosen to fill series, and some have never been made.", "series": ["The ions of MF3, in the gas", "The ions of ReX3, in the gas", "The ions of ReOₙF3, in the gas", "The ions of ReFₙ, in the gas"], "method": {"structure": "The lowest form found of the neutral, a triplet, from starts that the learned potential OrbMol-v2 proposed. It was relaxed in ωB97X-D3(BJ), in PySCF.", "cross_section": "The binary-encounter-Bethe (BEB) model of Kim and Rudd (Phys. Rev. A 50, 3954), a formula with no fitted constant, on the binding and kinetic energies of Hartree–Fock orbitals from PySCF 2.15.1. Those are in def2-TZVP. The level with the largest share (99%) of the orbital that ωB97X-D3(BJ)'s ion lacks is moved to ωB97M-V's vertical ionisation energy, as is any that lies above that, and the others keep Hartree–Fock's energies, which are often too deep. The rates depend strongly on those levels, so they're rougher than the peak. It's the total over all the ions that a collision gives, but leaves out excitation followed by autoionisation. Orbitals of like energies are listed together. Atoms beyond Ne have that basis uncontracted, and SBKJC core potentials, after Huo and Kim (Chem. Phys. Lett. 319, 576). Ionisation from those cores is left out.", "on_G₀W₀'s_levels": "The same sum, on ωB97X-D3(BJ)'s orbitals in that basis, with their binding energies from PySCF's G₀W₀ (density-fitted, by analytic continuation), and with no level moved. Each estimates a band of the photoelectron spectrum, without spin–orbit coupling, though beyond about 20 eV a real band often breaks up into satellites. Levels that DFT puts deeper than 40 eV only keep DFT's energies, and are marked so. A level's make-up is Löwdin's, in the free atoms' orbitals. Each spin has levels of its own, which only roughly stand for the ion's multiplets.", "dipole_and_polarisability": "ωB97M-V without its VV10 term, in PySCF, with all electrons in x2c-TZVPPall and diffuse functions. The polarisability is the electronic part alone, from the dipole in small static fields."}, "checks_against_measurements": ["On 1 measured peak cross section of a transition metal's compound, BEB on Hartree–Fock's levels is off by 0.30 Å² (2.0%), but that is too few to judge. BEB on G₀W₀'s levels is off by 9.7%.", "The rates, and the cross sections away from the peak, aren't checked.", "On 23 measured first photoelectron bands of transition metals' compounds (mostly closed shells), G₀W₀ is off by a mean of 0.25 eV (2.6%) and at most 0.7 eV, which passes the limit of 5% that was set beforehand. Their deeper levels aren't checked.", "On 16 measured polarisabilities (of hydrides, halides, three metallocenes and OsO4), ωB97M-V is off by a mean of 0.31 Å³ (3.6%), which passes the limit of 6% that was set beforehand, as do its trends. It had no case like this one, so this counts as unchecked."], "vertical_ionisation_energy_eV": {"ωB97M-V": 9.12, "PBE0-D3(BJ)": 8.93, "r²SCAN-D4": 8.86, "B2GP-PLYP-D3(BJ)": 9.02, "CCSD(T)": 9.02}, "Hartree–Fock_orbitals_[binding_eV,kinetic_eV,electrons]": [[9.4, 40.5, 1, "moved to the ionisation energy"], [10.8, 42.0, 1], [12.2, 67.9, 2], [18.1, 83.4, 7], [18.4, 79.5, 2], [19.0, 84.5, 1], [19.9, 77.9, 8], [43.2, 106.6, 6], [57.5, 53.9, 1], [60.0, 53.8, 2], [62.8, 53.1, 3], [102.2, 40.0, 1], [104.8, 39.4, 1], [716.2, 1013.4, 6]], "BEB_cross_section_Å²": {"10 eV": 0.0624, "12 eV": 0.263, "15 eV": 0.738, "20 eV": 1.54, "30 eV": 3.7, "50 eV": 5.87, "70 eV": 6.74, "100 eV": 7.12, "200 eV": 6.43, "500 eV": 4.21, "1000 eV": 2.68}, "its_peak": {"eV": 106, "Å²": 7.12}, "BEB_rate_coefficient_for_Maxwellian_electrons_m³_per_s": {"kT = 2 eV": {"value": 1.4e-16, "with_the_methods'_highest_and_lowest_ionisation_energies": [1.4e-16, 1.5e-16]}, "kT = 3 eV": {"value": 1e-15, "with_the_methods'_highest_and_lowest_ionisation_energies": [1e-15, 1.1e-15]}, "kT = 5 eV": {"value": 6.6e-15, "with_the_methods'_highest_and_lowest_ionisation_energies": [6.6e-15, 6.8e-15]}, "kT = 10 eV": {"value": 3.7e-14, "with_the_methods'_highest_and_lowest_ionisation_energies": [3.7e-14, 3.8e-14]}}, "on_G₀W₀'s_levels": {"G₀W₀_levels_[binding_eV,kinetic_eV,electrons,make-up]": [[8.4, 37.9, 1, "67% Re 5d, 31% Re 6s"], [9.4, 39.6, 1, "68% Re 5d, 29% Re 6s"], [9.8, 68.0, 2, "79% Re 5d, 20% F 2p"], [15.9, 85.0, 3, "100% F 2p"], [16.2, 83.5, 7, "95% F 2p"], [17.0, 76.1, 2, "80% F 2p, 20% Re 5d"], [17.9, 78.8, 6, "79% F 2p"], [37.3, 108.0, 6, "91% F 2s"], [52.5, 54.1, 1, "100% Re 5p", "DFT's"], [54.8, 53.6, 3, "98% Re 5p", "DFT's"], [56.2, 53.3, 2, "97% Re 5p", "DFT's"], [93.0, 40.4, 2, "99% Re 5s", "DFT's"], [674.9, 1012.9, 6, "100% F 1s", "DFT's"]], "BEB_cross_section_Å²": {"10 eV": 0.198, "12 eV": 0.685, "15 eV": 1.33, "20 eV": 2.76, "30 eV": 5.33, "50 eV": 7.72, "70 eV": 8.6, "100 eV": 8.87, "200 eV": 7.78, "500 eV": 5.0, "1000 eV": 3.15}, "its_peak": {"eV": 97, "Å²": 8.87}, "BEB_rate_coefficient_for_Maxwellian_electrons_m³_per_s": {"kT = 2 eV": 3.1e-16, "kT = 3 eV": 2e-15, "kT = 5 eV": 1.1e-14, "kT = 10 eV": 5.6e-14}, "agreement": "Its first level, at 8.42 eV, is 7% below ωB97M-V's vertical ionisation energy without its spin–orbit shift. Its peak is 25% above that on Hartree–Fock's levels, and its rate at kT = 3 eV is 97% above theirs."}, "in_ωB97M-V": {"dipole_moment_D": 0.0, "mean_polarisability_Å³": 6.1}, "atoms_in_ωB97X-D3(BJ)_Å": "Re 0.000 0.000 0.000; F -0.419 0.876 -1.543; F -1.230 -0.123 1.341; F 1.649 -0.752 0.199", "run_times": ["ωB97X-D3(BJ) relaxations of a neutral species, with its vibrations, and its single points in four functionals and with spin–orbit coupling, and its ions at that structure, its Hartree–Fock orbitals and its dipole in small fields, in PySCF (4 atoms): 1,207 s on 4 vCPUs (AMD EPYC).", "ωB97X-D3(BJ) single points of a neutral and its cation, with the neutral's Hartree–Fock orbitals and G0W0 levels, in PySCF (4 atoms): 31 s on 4 vCPUs (AMD EPYC)."]}